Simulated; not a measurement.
{"formula": "Bi4FeAl7O18", "space_group": "P2", "property": "infrared spectrum", "method": {"name": "r²SCAN+U (U = 2.5 eV on Fe), from the harmonic vibrations at Γ and the Born charges, with those charges from Berry phases, and with the electronic permittivity in HSE06", "program": "dft", "known_error": "In our tests of r²SCAN on 200 measured infrared and Raman lines of 41 crystals, half of the frequencies were within 1.6% and nine in ten within 7%, soft ones worst, but no intensity was compared with a measurement; none of those tests was on a magnet."}, "notes": ["In our tests HSE06's electronic permittivity was 5% below the measured one in MnO, and 7 to 25% below PBEsol+U's in four oxides.", "By symmetry, the optical modes are 41A + 46B, seen in both Raman and infrared spectra.", "Only a few kinds of bond are examined in naming a mode's motion, so it may also stretch others.", "The lines are at their harmonic, transverse frequencies. Stability away from Γ wasn't calculated. Intensities are areas, averaged over directions and for a mole of the formula as it's written. A relative one has the largest as 100. Brackets give the direction of the field that is absorbed. Only the main shares of the kinetic energy are given.", "r²SCAN can greatly overstate the polar distortion of a salt of Pb or Bi, and the frequencies and the static permittivity may then be well off.", "The values leave out spin–orbit coupling.", "The remaining notes are on the crystal's structure and ground state.", "In our tests on oxides, the gap in r²SCAN with a U missed measured ones by 0.5 eV on average, and was about as often too wide as too narrow.", "r²SCAN+U can choose the wrong magnetic order, or give one to a crystal that really has none."], "caution": "Some of these results are doubtful; see the notes after them.", "structure": {"cell": {"a": 7.773, "b": 5.755, "c": 8.173, "beta": 90.15}, "sites": [["Bi", "2e", 0.1747, -0.0027, 0.3319], ["Bi", "2e", 0.3289, 0, 0.8295], ["Fe", "1a", 0, 0.2645, 0], ["Al", "1a", 0, 0.7424, 0], ["Al", "1d", 0.5, 0.2627, 0.5], ["Al", "1d", 0.5, 0.7397, 0.5], ["Al", "2e", 0.15, 0.5048, 0.6583], ["Al", "2e", 0.3552, 0.5027, 0.1626], ["O", "1b", 0, 0.5168, 0.5], ["O", "1c", 0.5, 0.4993, 0], ["O", "2e", 0.1283, 0.7484, 0.7934], ["O", "2e", 0.13, 0.2503, 0.7821], ["O", "2e", 0.1416, 0.5141, 0.0906], ["O", "2e", 0.148, 0.99, 0.0678], ["O", "2e", 0.3584, 0.0004, 0.5658], ["O", "2e", 0.3625, 0.5017, 0.584], ["O", "2e", 0.374, 0.2531, 0.2932], ["O", "2e", 0.3784, 0.7501, 0.2939]], "relaxed_in": "r²SCAN+U (U = 2.5 eV on Fe)", "starting_structure": "a guess, made by putting other elements into another crystal's structure, and relaxing or resizing it with learned potentials"}, "values": {"infrared_active_lines": 87, "strongest_line_cm-1": 692, "its_intensity_km_per_mol": 2901, "total_intensity_km_per_mol": 25848, "highest_polar_longitudinal_frequency_cm-1": 952, "lines": [{"frequency_cm-1": 60, "symmetry": "A (∥ b)", "relative_intensity": 0, "raman_active": true, "kinetic_energy": "Bi 78%, O 17%"}, {"frequency_cm-1": 70, "symmetry": "B (⊥ b)", "relative_intensity": 0, "raman_active": true, "kinetic_energy": "Bi 92%"}, {"frequency_cm-1": 71, "symmetry": "B (⊥ b)", "relative_intensity": 0, "raman_active": true, "kinetic_energy": "Bi 94%"}, {"frequency_cm-1": 89, "symmetry": "B (⊥ b)", "relative_intensity": 4, "raman_active": true, "kinetic_energy": "Bi 83%"}, {"frequency_cm-1": 96, "symmetry": "A (∥ b)", "relative_intensity": 0, "raman_active": true, "kinetic_energy": "Bi 99%"}, {"frequency_cm-1": 103, "symmetry": "A (∥ b)", "relative_intensity": 0, "raman_active": true, "kinetic_energy": "Bi 92%"}, {"frequency_cm-1": 114, "symmetry": "B (⊥ b)", "relative_intensity": 0, "raman_active": true, "kinetic_energy": "Bi 83%"}, {"frequency_cm-1": 116, "symmetry": "A (∥ b)", "relative_intensity": 0, "raman_active": true, "kinetic_energy": "Bi 87%"}, {"frequency_cm-1": 135, "symmetry": "A (∥ b)", "relative_intensity": 2, "raman_active": true, "kinetic_energy": "Bi 68%"}, {"frequency_cm-1": 142, "symmetry": "A (∥ b)", "relative_intensity": 9, "raman_active": true, "kinetic_energy": "Bi 57%, O 25%"}, {"frequency_cm-1": 152, "symmetry": "B (⊥ b)", "relative_intensity": 13, "raman_active": true, "kinetic_energy": "O 39%, Bi 29%, Al 19%"}, {"frequency_cm-1": 159, "symmetry": "B (⊥ b)", "relative_intensity": 11, "raman_active": true, "kinetic_energy": "O 56%, Bi 25%, Al 16%"}, {"frequency_cm-1": 160, "symmetry": "A (∥ b)", "relative_intensity": 10, "raman_active": true, "kinetic_energy": "O 87%"}, {"frequency_cm-1": 168, "symmetry": "B (⊥ b)", "relative_intensity": 11, "raman_active": true, "kinetic_energy": "O 62%, Al 22%"}, {"frequency_cm-1": 170, "symmetry": "A (∥ b)", "relative_intensity": 0, "raman_active": true, "kinetic_energy": "O 74%, Bi 19%"}, {"frequency_cm-1": 179, "symmetry": "B (⊥ b)", "relative_intensity": 3, "raman_active": true, "kinetic_energy": "O 62%, Fe 16%, Al 15%"}, {"frequency_cm-1": 187, "symmetry": "A (∥ b)", "relative_intensity": 0, "raman_active": true, "kinetic_energy": "O 52%, Al 33%"}, {"frequency_cm-1": 189, "symmetry": "B (⊥ b)", "relative_intensity": 8, "raman_active": true, "kinetic_energy": "O 54%, Al 29%"}, {"frequency_cm-1": 221, "symmetry": "B (⊥ b)", "relative_intensity": 2, "raman_active": true, "kinetic_energy": "Fe 43%, O 35%, Al 18%"}, {"frequency_cm-1": 233, "symmetry": "A (∥ b)", "relative_intensity": 0, "raman_active": true, "kinetic_energy": "O 85%"}, {"frequency_cm-1": 234, "symmetry": "B (⊥ b)", "relative_intensity": 7, "raman_active": true, "kinetic_energy": "O 35%, Fe 34%, Al 29%"}, {"frequency_cm-1": 243, "symmetry": "B (⊥ b)", "relative_intensity": 0, "raman_active": true, "kinetic_energy": "O 80%"}, {"frequency_cm-1": 253, "symmetry": "B (⊥ b)", "relative_intensity": 0, "raman_active": true, "kinetic_energy": "O 58%, Al 29%"}, {"frequency_cm-1": 264, "symmetry": "A (∥ b)", "relative_intensity": 0, "raman_active": true, "kinetic_energy": "O 90%"}, {"frequency_cm-1": 272, "symmetry": "A (∥ b)", "relative_intensity": 0, "raman_active": true, "kinetic_energy": "O 92%"}, {"frequency_cm-1": 283, "symmetry": "A (∥ b)", "relative_intensity": 6, "raman_active": true, "kinetic_energy": "O 73%, Al 23%"}, {"frequency_cm-1": 283, "symmetry": "B (⊥ b)", "relative_intensity": 0, "raman_active": true, "kinetic_energy": "O 52%, Al 45%"}, {"frequency_cm-1": 288, "symmetry": "B (⊥ b)", "relative_intensity": 0, "raman_active": true, "kinetic_energy": "O 49%, Al 47%"}, {"frequency_cm-1": 297, "symmetry": "B (⊥ b)", "relative_intensity": 0, "raman_active": true, "kinetic_energy": "O 73%, Al 22%"}, {"frequency_cm-1": 309, "symmetry": "B (⊥ b)", "relative_intensity": 3, "raman_active": true, "kinetic_energy": "Al 66%, O 25%"}, {"frequency_cm-1": 316, "symmetry": "A (∥ b)", "relative_intensity": 0, "raman_active": true, "kinetic_energy": "O 50%, Al 49%"}, {"frequency_cm-1": 326, "symmetry": "A (∥ b)", "relative_intensity": 0, "raman_active": true, "kinetic_energy": "Al 47%, O 47%"}, {"frequency_cm-1": 334, "symmetry": "B (⊥ b)", "relative_intensity": 4, "raman_active": true, "kinetic_energy": "O 61%, Al 35%"}, {"frequency_cm-1": 343, "symmetry": "B (⊥ b)", "relative_intensity": 28, "raman_active": true, "kinetic_energy": "O 56%, Al 42%"}, {"frequency_cm-1": 355, "symmetry": "B (⊥ b)", "relative_intensity": 31, "raman_active": true, "kinetic_energy": "O 74%, Al 25%"}, {"frequency_cm-1": 361, "symmetry": "A (∥ b)", "relative_intensity": 0, "raman_active": true, "kinetic_energy": "O 80%, Al 18%"}, {"frequency_cm-1": 366, "symmetry": "B (⊥ b)", "relative_intensity": 11, "raman_active": true, "kinetic_energy": "O 85%"}, {"frequency_cm-1": 370, "symmetry": "A (∥ b)", "relative_intensity": 0, "raman_active": true, "kinetic_energy": "O 85%"}, {"frequency_cm-1": 375, "symmetry": "B (⊥ b)", "relative_intensity": 2, "raman_active": true, "kinetic_energy": "O 78%, Al 17%"}, {"frequency_cm-1": 379, "symmetry": "B (⊥ b)", "relative_intensity": 20, "raman_active": true, "kinetic_energy": "O 74%, Al 24%"}, {"frequency_cm-1": 384, "symmetry": "B (⊥ b)", "relative_intensity": 5, "raman_active": true, "kinetic_energy": "O 70%, Al 25%"}, {"frequency_cm-1": 385, "symmetry": "A (∥ b)", "relative_intensity": 0, "raman_active": true, "kinetic_energy": "O 87%"}, {"frequency_cm-1": 394, "symmetry": "A (∥ b)", "relative_intensity": 0, "raman_active": true, "kinetic_energy": "O 92%"}, {"frequency_cm-1": 412, "symmetry": "B (⊥ b)", "relative_intensity": 7, "raman_active": true, "kinetic_energy": "O 51%, Al 41%"}, {"frequency_cm-1": 414, "symmetry": "A (∥ b)", "relative_intensity": 0, "raman_active": true, "kinetic_energy": "O 54%, Al 38%"}, {"frequency_cm-1": 415, "symmetry": "A (∥ b)", "relative_intensity": 4, "raman_active": true, "kinetic_energy": "O 66%, Al 25%"}, {"frequency_cm-1": 429, "symmetry": "B (⊥ b)", "relative_intensity": 0, "raman_active": true, "kinetic_energy": "O 60%, Al 38%", "motion": "stretches Al–O"}, {"frequency_cm-1": 429, "symmetry": "A (∥ b)", "relative_intensity": 49, "raman_active": true, "kinetic_energy": "O 53%, Al 28%, Fe 17%"}, {"frequency_cm-1": 438, "symmetry": "B (⊥ b)", "relative_intensity": 32, "raman_active": true, "kinetic_energy": "O 53%, Al 42%", "motion": "stretches Al–O"}, {"frequency_cm-1": 442, "symmetry": "B (⊥ b)", "relative_intensity": 7, "raman_active": true, "kinetic_energy": "Al 55%, O 42%", "motion": "stretches Al–O"}, {"frequency_cm-1": 453, "symmetry": "A (∥ b)", "relative_intensity": 1, "raman_active": true, "kinetic_energy": "O 94%"}, {"frequency_cm-1": 456, "symmetry": "B (⊥ b)", "relative_intensity": 95, "raman_active": true, "kinetic_energy": "O 85%"}, {"frequency_cm-1": 464, "symmetry": "B (⊥ b)", "relative_intensity": 34, "raman_active": true, "kinetic_energy": "O 66%, Al 32%", "motion": "stretches Al–O"}, {"frequency_cm-1": 469, "symmetry": "B (⊥ b)", "relative_intensity": 6, "raman_active": true, "kinetic_energy": "O 58%, Al 40%", "motion": "stretches Al–O"}, {"frequency_cm-1": 479, "symmetry": "A (∥ b)", "relative_intensity": 45, "raman_active": true, "kinetic_energy": "O 58%, Al 42%", "motion": "stretches Al–O"}, {"frequency_cm-1": 482, "symmetry": "A (∥ b)", "relative_intensity": 44, "raman_active": true, "kinetic_energy": "Al 60%, O 39%"}, {"frequency_cm-1": 485, "symmetry": "B (⊥ b)", "relative_intensity": 16, "raman_active": true, "kinetic_energy": "O 55%, Al 40%", "motion": "stretches Al–O"}, {"frequency_cm-1": 499, "symmetry": "B (⊥ b)", "relative_intensity": 59, "raman_active": true, "kinetic_energy": "O 68%, Al 30%"}, {"frequency_cm-1": 501, "symmetry": "A (∥ b)", "relative_intensity": 0, "raman_active": true, "kinetic_energy": "O 73%, Al 26%"}, {"frequency_cm-1": 506, "symmetry": "A (∥ b)", "relative_intensity": 2, "raman_active": true, "kinetic_energy": "O 83%, Al 16%"}, {"frequency_cm-1": 525, "symmetry": "A (∥ b)", "relative_intensity": 4, "raman_active": true, "kinetic_energy": "Al 53%, O 42%"}, {"frequency_cm-1": 545, "symmetry": "A (∥ b)", "relative_intensity": 2, "raman_active": true, "kinetic_energy": "Al 70%, O 28%"}, {"frequency_cm-1": 549, "symmetry": "B (⊥ b)", "relative_intensity": 11, "raman_active": true, "kinetic_energy": "O 74%, Al 26%", "motion": "stretches Al–O"}, {"frequency_cm-1": 553, "symmetry": "B (⊥ b)", "relative_intensity": 2, "raman_active": true, "kinetic_energy": "O 79%, Al 19%"}, {"frequency_cm-1": 563, "symmetry": "A (∥ b)", "relative_intensity": 0, "raman_active": true, "kinetic_energy": "Al 67%, O 32%"}, {"frequency_cm-1": 563, "symmetry": "B (⊥ b)", "relative_intensity": 2, "raman_active": true, "kinetic_energy": "O 90%", "motion": "stretches Al–O"}, {"frequency_cm-1": 586, "symmetry": "A (∥ b)", "relative_intensity": 1, "raman_active": true, "kinetic_energy": "O 94%"}, {"frequency_cm-1": 597, "symmetry": "A (∥ b)", "relative_intensity": 2, "raman_active": true, "kinetic_energy": "O 88%", "motion": "stretches Al–O"}, {"frequency_cm-1": 602, "symmetry": "A (∥ b)", "relative_intensity": 2, "raman_active": true, "kinetic_energy": "O 80%, Al 18%", "motion": "stretches Al–O"}, {"frequency_cm-1": 607, "symmetry": "B (⊥ b)", "relative_intensity": 4, "raman_active": true, "kinetic_energy": "O 83%, Al 15%"}, {"frequency_cm-1": 612, "symmetry": "A (∥ b)", "relative_intensity": 0, "raman_active": true, "kinetic_energy": "O 65%, Al 33%"}, {"frequency_cm-1": 623, "symmetry": "A (∥ b)", "relative_intensity": 1, "raman_active": true, "kinetic_energy": "O 87%", "motion": "stretches Al–O"}, {"frequency_cm-1": 635, "symmetry": "B (⊥ b)", "relative_intensity": 3, "raman_active": true, "kinetic_energy": "O 60%, Al 37%"}, {"frequency_cm-1": 685, "symmetry": "B (⊥ b)", "relative_intensity": 0, "raman_active": true, "kinetic_energy": "O 71%, Al 29%", "motion": "stretches Al–O"}, {"frequency_cm-1": 686, "symmetry": "B (⊥ b)", "relative_intensity": 0, "raman_active": true, "kinetic_energy": "O 73%, Al 27%", "motion": "stretches Al–O"}, {"frequency_cm-1": 692, "symmetry": "A (∥ b)", "relative_intensity": 100, "raman_active": true, "kinetic_energy": "O 72%, Al 28%", "motion": "stretches Al–O"}, {"frequency_cm-1": 696, "symmetry": "A (∥ b)", "relative_intensity": 0, "raman_active": true, "kinetic_energy": "O 75%, Al 25%", "motion": "stretches Al–O"}, {"frequency_cm-1": 719, "symmetry": "B (⊥ b)", "relative_intensity": 37, "raman_active": true, "kinetic_energy": "O 81%, Al 18%", "motion": "stretches Al–O"}, {"frequency_cm-1": 742, "symmetry": "B (⊥ b)", "relative_intensity": 3, "raman_active": true, "kinetic_energy": "O 85%", "motion": "stretches Al–O"}, {"frequency_cm-1": 753, "symmetry": "A (∥ b)", "relative_intensity": 0, "raman_active": true, "kinetic_energy": "O 81%, Al 19%", "motion": "stretches Al–O"}, {"frequency_cm-1": 755, "symmetry": "B (⊥ b)", "relative_intensity": 61, "raman_active": true, "kinetic_energy": "O 77%, Al 22%", "motion": "stretches Al–O"}, {"frequency_cm-1": 759, "symmetry": "B (⊥ b)", "relative_intensity": 8, "raman_active": true, "kinetic_energy": "O 80%, Al 19%", "motion": "stretches Al–O"}, {"frequency_cm-1": 774, "symmetry": "A (∥ b)", "relative_intensity": 0, "raman_active": true, "kinetic_energy": "O 77%, Al 22%", "motion": "stretches Al–O"}, {"frequency_cm-1": 827, "symmetry": "A (∥ b)", "relative_intensity": 0, "raman_active": true, "kinetic_energy": "O 85%, Al 15%", "motion": "stretches Al–O"}, {"frequency_cm-1": 860, "symmetry": "A (∥ b)", "relative_intensity": 0, "raman_active": true, "kinetic_energy": "O 82%, Al 18%", "motion": "stretches Al–O"}, {"frequency_cm-1": 918, "symmetry": "B (⊥ b)", "relative_intensity": 24, "raman_active": true, "kinetic_energy": "O 81%, Al 19%", "motion": "stretches Al–O"}, {"frequency_cm-1": 929, "symmetry": "B (⊥ b)", "relative_intensity": 20, "raman_active": true, "kinetic_energy": "O 80%, Al 20%", "motion": "stretches Al–O"}]}, "ground_state": {"method": "r²SCAN+U", "program": "dft", "energy_above_hull_meV_per_atom": 7, "magnetic_order": "antiferromagnetic"}, "notes_on_the_results": {"notes": ["The second strongest line, at 456 cm⁻¹, is 95% as strong as the strongest, so a small error could make them change places.", "The Born charges, as means over directions and each element's atoms, are 4.04 for Bi, 3.38 for Fe, 2.94 for Al and −2.23 for O. A line's dipole needn't follow from the mean Born charges, since their principal values run from 3.12 to 5.65 for Bi, from 2.30 to 3.51 for Al and from −3.80 to −1.37 for O."]}, "run_times": {"this_property": ["r²SCAN+U finite-difference Γ-point phonons with their ground state (60 atoms, 24 k-points, spin-polarised): 2.2 h on 16 vCPUs (Intel Xeon).", "r²SCAN+U single point with Berry-phase polarisation, 91 runs (60 atoms, 36 k-points, spin-polarised): 63 s to 4.8 min each on 16 vCPUs (Intel Xeon), summing to 3.3 h.", "HSE06 single point (60 atoms, 9 k-points, spin-polarised): 4.5 min on 16 vCPUs (Intel Xeon).", "HSE06 DFPT permittivity and Born charges with their ground state (60 atoms, 9 k-points, further k-points of its own for the field's response, spin-polarised): 30 min on 32 vCPUs (Intel Xeon).", "Together these used 106 vCPU-hours."]}}